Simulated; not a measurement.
{"material": "Sb(0001) on B-ended MoB₂(0001) (rhombohedral MoB₂ structure)", "family": "metal films on borides", "design": {"metal": "Sb(0001)", "substrate": "MoB2(0001):B"}, "interface": "Sb(0001) on B-ended MoB₂(0001) (rhombohedral MoB₂ structure)", "metal_structure": "α-arsenic", "model": "A clean film on a clean face, at 0 K. It is strained to a common cell with at least six of its atoms to a layer, and never to a smaller one or a multiple of that, even where the two lattices match, so it usually meets the face at many different sites. The work of adhesion is the work to part them, or twice the metal's surface energy if that is less. The contact angle follows from it by the Young–Dupré equation.", "method": "r²SCAN+rVV10 with PAW at 450 eV, in the DFT code. The learned potential PET-MAD searched for the face's reconstruction and the film's placing, and DFT relaxed the lowest that it found, with the ceramic's lower half held and the film's outer layers rigid. There is no dipole correction. The metal's surface energy is for the film's own strain, by r²SCAN+rVV10, with its own PAW datasets and a smooth cutoff centred on 300 eV. The crystal was strained in the plane as the film is, and its planes' spacing was relaxed. A slab of eight such planes, with one cell in the plane and so no room to reconstruct, was relaxed, and counted from that crystal. With no strain that method gives 0.29 J/m², against 0.30 at 450 eV in the DFT code. Each material's crystal, the ceramic's surface energy and an insulator's band edges were calculated once beforehand, and aren't among this design's timed runs. The crystals and edges are from the DFT code, and a surface energy whose method isn't given above is from the DFT code.", "check_against_measurements": {"summary": "The work of adhesion was compared with published wetting, mostly read at second hand (Samsonov 1973, Passerone 2006 and 2007, and others). Nearly all is of liquid drops, whose works were divided by 0.78, the median ratio of the liquids' measured tensions to the calculated surface energies. On 18 pairs, changes were 1.21 J/m² off, against 1.36 for predicting none. All 18 were calculated to wet fully, though 13 were measured at over 90°, perhaps on oxidised faces. Each value is then twice the metal's surface energy, whatever the substrate. With one disputed pair, Cu on TiB₂, the method is no better than predicting no change. The height is unchecked. Those pairs are all on TiB₂, ZrB₂ and HfB₂, so the other borides are unchecked, as are films of Sb, Bi and compounds.", "properties": {"work of adhesion": {"bar": "missed, with an error in a change of 1.21 J/m² where at most 0.45 was allowed, and 55% of signs right where 80% were needed", "least_change_taken_as_resolved": "1.3 J/m²"}}}, "warnings": ["This face's ending names its highest atoms, or an ionic crystal's highest cation, which needn't make up its whole outer plane."], "caution": "Some of these results are doubtful; see the notes after them.", "work_of_adhesion_J_per_m2": 0.42, "work_to_part_J_per_m2": 0.9, "work_to_part_before_sides_relax_J_per_m2": 0.95, "work_to_part_by_PET_MAD_J_per_m2": 0.28, "given_back_as_sides_relax_J_per_m2": {"film": 0.03, "ceramic": 0.02}, "contact_angle_degrees": 0, "metal_surface_energy_J_per_m2": 0.21, "ceramic_surface_energy_mean_of_both_faces_J_per_m2": 3.67, "first_layer_above_highest_ceramic_atom_angstrom": 2.45, "first_layer_to_nearest_ceramic_atom": {"Sb–B": {"least_angstrom": 2.46, "mean_angstrom": 2.64, "film_atoms": 7, "film_atoms_near_the_least": 6, "near_means_within_angstrom": 0.35}, "Sb–Mo": {"least_angstrom": 4.1, "mean_angstrom": 4.2, "film_atoms": 7, "film_atoms_near_the_least": 7, "near_means_within_angstrom": 0.35}}, "in_the_top_angstrom_of_a_cell_of_the_bare_face": "2 B", "area_angstrom2": 102.0, "film_principal_strains": [-0.0523, -0.0523], "angle_as_laid_between_film_shortest_in_plane_bond_and_face_shortest_repeat_degrees": 5.2, "k_mesh": [3, 3, 1], "crystals": ["MoB₂ is indexed in R-3m, with a = 3.010 Å, c = 20.848 Å, as DFT relaxed it. It started from the Materials Project's entry mp-2331, which PET-MAD relaxed first.", "Sb is indexed in R-3m, with a = 4.328 Å, c = 11.344 Å, as DFT relaxed it. It started from the Crystallography Open Database's entry 9009655, which PET-MAD relaxed first."], "structure_relaxed_by_PET_MAD": {"cell_angstrom": [[-10.534, 2.606, 0.0], [-7.524, -7.819, 0.0], [0.0, 0.0, 35.583]], "elements": ["B", "B", "B", "B", "B", "B", "B", "B", "B", "B", "B", "B", "B", "B", "B", "B", "B", "B", "B", "B", "B", "B", "B", "B", "B", "B", "Mo", "Mo", "Mo", "Mo", "Mo", "Mo", "Mo", "Mo", "Mo", "Mo", "Mo", "Mo", "Mo", "B", "B", "B", "B", "B", "B", "B", "B", "B", "B", "B", "B", "B", "B", "B", "B", "B", "B", "B", "B", "B", "B", "B", "B", "B", "B", "Mo", "Mo", "Mo", "Mo", "Mo", "Mo", "Mo", "Mo", "Mo", "Mo", "Mo", "Mo", "Mo", "B", "B", "B", "B", "B", "B", "B", "B", "B", "B", "B", "B", "B", "B", "B", "B", "B", "B", "B", "B", "B", "B", "B", "B", "B", "B", "Mo", "Mo", "Mo", "Mo", "Mo", "Mo", "Mo", "Mo", "Mo", "Mo", "Mo", "Mo", "Mo", "B", "B", "B", "B", "B", "B", "B", "B", "B", "B", "B", "B", "B", "B", "B", "B", "B", "B", "B", "B", "B", "B", "B", "B", "B", "B", "Mo", "Mo", "Mo", "Mo", "Mo", "Mo", "Mo", "Mo", "Mo", "Mo", "Mo", "Mo", "Mo", "Sb", "Sb", "Sb", "Sb", "Sb", "Sb", "Sb", "Sb", "Sb", "Sb", "Sb", "Sb", "Sb", "Sb", "Sb", "Sb", "Sb", "Sb", "Sb", "Sb", "Sb", "Sb", "Sb", "Sb", "Sb", "Sb", "Sb", "Sb", "Sb", "Sb", "Sb", "Sb", "Sb", "Sb", "Sb", "Sb", "Sb", "Sb", "Sb", "Sb", "Sb", "Sb"], "positions_angstrom": [[-13.542, -6.088, 17.783], [-12.047, -3.477, 17.772], [-10.528, -0.876, 17.76], [-10.534, -6.073, 17.772], [-9.025, -3.476, 17.772], [-7.512, -0.879, 17.768], [-7.527, -6.071, 17.772], [-6.021, -3.477, 17.811], [-4.516, -0.875, 17.776], [-15.058, -3.478, 17.777], [-13.561, -0.879, 17.759], [-1.509, -0.863, 17.758], [-9.028, 1.742, 17.763], [-15.049, -5.225, 17.775], [-13.547, -2.605, 17.77], [-12.04, 0.001, 17.775], [-12.043, -5.211, 17.788], [-10.548, -2.602, 17.762], [-9.035, -0.001, 17.766], [-9.033, -5.216, 17.77], [-7.534, -2.603, 17.77], [-6.016, -0.002, 17.781], [-6.02, -5.22, 17.769], [-4.507, -2.6, 17.763], [-3.004, 0.004, 17.767], [-10.534, 2.598, 17.767], [-7.53, 0.859, 16.196], [-13.556, -4.343, 16.202], [-12.048, -1.731, 16.188], [-4.513, 0.864, 16.202], [-10.534, -4.336, 16.197], [-9.032, -1.739, 16.183], [-9.025, -6.949, 16.187], [-7.523, -4.34, 16.182], [-6.02, -1.748, 16.184], [-16.562, -4.345, 16.186], [-4.528, -4.342, 16.183], [-3.01, -1.738, 16.185], [-10.538, 0.866, 16.185], [-15.053, -5.215, 14.607], [-13.551, -2.607, 14.606], [-12.042, -0.0, 14.607], [-12.043, -5.213, 14.609], [-10.538, -2.606, 14.605], [-9.033, -0.002, 14.606], [-9.03, -5.211, 14.604], [-7.526, -2.609, 14.6], [-6.022, -0.004, 14.607], [-6.026, -5.213, 14.6], [-4.518, -2.609, 14.602], [-3.012, -0.0, 14.606], [-10.537, 2.605, 14.605], [-7.527, 0.868, 13.976], [-13.548, -4.344, 13.979], [-12.044, -1.737, 13.972], [-4.518, 0.87, 13.98], [-10.538, -4.343, 13.976], [-9.032, -1.738, 13.97], [-9.032, -6.948, 13.972], [-7.528, -4.343, 13.968], [-6.022, -1.738, 13.97], [-16.558, -4.344, 13.971], [-4.52, -4.344, 13.969], [-3.014, -1.737, 13.971], [-10.537, 0.869, 13.972], [-15.048, -5.213, 12.393], [-13.543, -2.606, 12.392], [-12.038, 0.001, 12.39], [-12.038, -5.212, 12.395], [-10.534, -2.606, 12.391], [-9.028, 0.0, 12.391], [-9.029, -5.212, 12.391], [-7.524, -2.606, 12.389], [-6.019, 0.001, 12.393], [-6.019, -5.213, 12.389], [-4.514, -2.606, 12.389], [-3.009, 0.001, 12.392], [0.0, 0.0, 12.39], [-7.524, 0.869, 10.839], [-13.543, -4.344, 10.839], [-12.038, -1.738, 10.839], [-4.514, 0.869, 10.839], [-10.534, -4.344, 10.839], [-9.029, -1.738, 10.839], [-9.029, -6.95, 10.839], [-7.524, -4.344, 10.839], [-6.019, -1.738, 10.839], [-16.553, -4.344, 10.839], [-4.514, -4.344, 10.839], [-3.01, -1.738, 10.839], [-10.534, 0.869, 10.839], [-13.543, -6.082, 10.789], [-12.038, -3.475, 10.789], [-10.534, -0.869, 10.789], [-10.534, -6.082, 10.789], [-9.029, -3.475, 10.789], [-7.524, -0.869, 10.789], [-7.524, -6.082, 10.789], [-6.019, -3.475, 10.789], [-4.514, -0.869, 10.789], [-15.048, -3.475, 10.789], [-13.543, -0.869, 10.789], [-1.505, -0.869, 10.789], [-9.029, 1.738, 10.789], [-15.048, -5.213, 9.233], [-13.543, -2.607, 9.233], [-12.038, -0.0, 9.233], [-12.038, -5.213, 9.233], [-10.533, -2.607, 9.233], [-9.028, -0.0, 9.233], [-9.028, -5.213, 9.233], [-7.524, -2.607, 9.233], [-6.019, -0.0, 9.233], [-6.019, -5.213, 9.233], [-4.514, -2.607, 9.233], [-3.009, -0.0, 9.233], [-10.533, 2.606, 9.233], [-13.543, -6.082, 7.6], [-12.038, -3.475, 7.6], [-10.534, -0.869, 7.6], [-10.534, -6.082, 7.6], [-9.029, -3.475, 7.6], [-7.524, -0.869, 7.6], [-7.524, -6.082, 7.6], [-6.019, -3.475, 7.6], [-4.514, -0.869, 7.6], [-15.048, -3.475, 7.6], [-13.543, -0.869, 7.6], [-1.505, -0.869, 7.6], [-9.029, 1.737, 7.6], [-15.048, -5.213, 6.978], [-13.543, -2.606, 6.978], [-12.038, -0.0, 6.978], [-12.038, -5.213, 6.978], [-10.534, -2.606, 6.978], [-9.029, -0.0, 6.978], [-9.029, -5.213, 6.978], [-7.524, -2.606, 6.978], [-6.019, -0.0, 6.978], [-6.019, -5.213, 6.978], [-4.514, -2.606, 6.978], [-3.01, -0.0, 6.978], [-0.0, -0.0, 6.978], [-13.543, -6.082, 5.5], [-12.038, -3.475, 5.5], [-10.534, -0.869, 5.5], [-10.534, -6.082, 5.5], [-9.029, -3.475, 5.5], [-7.524, -0.869, 5.5], [-7.524, -6.082, 5.5], [-6.019, -3.475, 5.5], [-4.514, -0.869, 5.5], [-15.048, -3.475, 5.5], [-13.543, -0.869, 5.5], [-1.505, -0.869, 5.5], [-9.029, 1.737, 5.5], [-20.506, -1.044, 20.448], [-14.074, -4.011, 20.463], [-18.145, -4.38, 20.485], [-26.304, -5.126, 20.45], [-22.214, -4.744, 20.459], [-19.849, -8.096, 20.426], [-16.427, -0.676, 20.429], [-20.292, -3.398, 22.156], [-24.373, -3.764, 22.143], [-17.917, -6.756, 22.119], [-18.591, 0.327, 22.085], [-22.008, -7.102, 22.085], [-12.126, -2.636, 22.108], [-16.193, -3.02, 22.12], [-10.192, -1.287, 24.791], [-14.277, -1.66, 24.791], [-18.361, -2.032, 24.791], [-15.996, -5.383, 24.791], [-22.446, -2.404, 24.791], [-20.081, -5.755, 24.791], [-24.165, -6.128, 24.791], [-20.511, -1.039, 26.302], [-14.062, -4.018, 26.302], [-18.146, -4.39, 26.302], [-26.315, -5.135, 26.302], [-22.23, -4.762, 26.302], [-19.866, -8.114, 26.302], [-16.426, -0.667, 26.302], [-20.296, -3.397, 28.573], [-24.38, -3.77, 28.573], [-17.931, -6.748, 28.573], [-18.576, 0.326, 28.573], [-22.016, -7.12, 28.573], [-12.127, -2.652, 28.573], [-16.211, -3.025, 28.573], [-10.192, -1.287, 30.083], [-14.277, -1.66, 30.083], [-18.361, -2.032, 30.083], [-15.996, -5.383, 30.083], [-22.446, -2.404, 30.083], [-20.081, -5.755, 30.083], [-24.165, -6.128, 30.083]]}, "structure_relaxed_by_DFT": {"cell_angstrom": [[-10.534, 2.606, 0.0], [-7.524, -7.819, 0.0], [0.0, 0.0, 35.583]], "elements": ["B", "B", "B", "B", "B", "B", "B", "B", "B", "B", "B", "B", "B", "B", "B", "B", "B", "B", "B", "B", "B", "B", "B", "B", "B", "B", "Mo", "Mo", "Mo", "Mo", "Mo", "Mo", "Mo", "Mo", "Mo", "Mo", "Mo", "Mo", "Mo", "B", "B", "B", "B", "B", "B", "B", "B", "B", "B", "B", "B", "B", "B", "B", "B", "B", "B", "B", "B", "B", "B", "B", "B", "B", "B", "Mo", "Mo", "Mo", "Mo", "Mo", "Mo", "Mo", "Mo", "Mo", "Mo", "Mo", "Mo", "Mo", "B", "B", "B", "B", "B", "B", "B", "B", "B", "B", "B", "B", "B", "B", "B", "B", "B", "B", "B", "B", "B", "B", "B", "B", "B", "B", "Mo", "Mo", "Mo", "Mo", "Mo", "Mo", "Mo", "Mo", "Mo", "Mo", "Mo", "Mo", "Mo", "B", "B", "B", "B", "B", "B", "B", "B", "B", "B", "B", "B", "B", "B", "B", "B", "B", "B", "B", "B", "B", "B", "B", "B", "B", "B", "Mo", "Mo", "Mo", "Mo", "Mo", "Mo", "Mo", "Mo", "Mo", "Mo", "Mo", "Mo", "Mo", "Sb", "Sb", "Sb", "Sb", "Sb", "Sb", "Sb", "Sb", "Sb", "Sb", "Sb", "Sb", "Sb", "Sb", "Sb", "Sb", "Sb", "Sb", "Sb", "Sb", "Sb", "Sb", "Sb", "Sb", "Sb", "Sb", "Sb", "Sb", "Sb", "Sb", "Sb", "Sb", "Sb", "Sb", "Sb", "Sb", "Sb", "Sb", "Sb", "Sb", "Sb", "Sb"], "positions_angstrom": [[-13.54, -6.081, 17.763], [-12.043, -3.484, 17.751], [-10.531, -0.88, 17.728], [-10.539, -6.079, 17.758], [-9.026, -3.48, 17.77], [-7.512, -0.872, 17.762], [-7.524, -6.069, 17.784], [-6.021, -3.478, 17.794], [-4.516, -0.863, 17.757], [-15.046, -3.478, 17.77], [-13.555, -0.879, 17.758], [-1.513, -0.856, 17.73], [-9.015, 1.74, 17.732], [-15.044, -5.219, 17.766], [-13.541, -2.61, 17.762], [-12.034, 0.007, 17.751], [-12.039, -5.213, 17.788], [-10.545, -2.605, 17.751], [-9.034, -0.003, 17.756], [-9.036, -5.215, 17.75], [-7.531, -2.602, 17.724], [-6.016, 0.005, 17.768], [-6.014, -5.221, 17.729], [-4.504, -2.597, 17.727], [-3.007, 0.004, 17.766], [-10.53, 2.593, 17.745], [-7.525, 0.86, 16.194], [-13.546, -4.345, 16.197], [-12.043, -1.727, 16.192], [-4.513, 0.869, 16.197], [-10.531, -4.341, 16.194], [-9.03, -1.74, 16.184], [-9.016, -6.948, 16.192], [-7.521, -4.341, 16.183], [-6.015, -1.746, 16.189], [-16.557, -4.344, 16.188], [-4.522, -4.343, 16.186], [-3.004, -1.74, 16.187], [-10.536, 0.865, 16.185], [-15.05, -5.214, 14.609], [-13.548, -2.607, 14.608], [-12.04, 0.0, 14.6], [-12.038, -5.212, 14.611], [-10.534, -2.605, 14.606], [-9.026, -0.004, 14.602], [-9.025, -5.209, 14.609], [-7.522, -2.609, 14.606], [-6.016, -0.004, 14.61], [-6.02, -5.211, 14.608], [-4.515, -2.608, 14.605], [-3.007, 0.002, 14.608], [-10.532, 2.608, 14.602], [-7.522, 0.868, 13.997], [-13.543, -4.345, 13.999], [-12.04, -1.738, 13.997], [-4.514, 0.869, 13.999], [-10.534, -4.345, 13.998], [-9.03, -1.739, 13.995], [-9.028, -6.951, 13.997], [-7.524, -4.345, 13.993], [-6.019, -1.736, 13.996], [-16.55, -4.346, 13.997], [-4.513, -4.344, 13.994], [-3.009, -1.734, 13.996], [-10.532, 0.868, 13.995], [-15.045, -5.215, 12.39], [-13.543, -2.608, 12.39], [-12.039, -0.0, 12.389], [-12.04, -5.214, 12.392], [-10.536, -2.608, 12.389], [-9.028, -0.0, 12.39], [-9.03, -5.213, 12.389], [-7.524, -2.608, 12.389], [-6.018, 0.002, 12.39], [-6.019, -5.212, 12.389], [-4.515, -2.606, 12.39], [-3.01, 0.002, 12.39], [0.001, -0.0, 12.39], [-7.524, 0.869, 10.839], [-13.543, -4.344, 10.839], [-12.038, -1.738, 10.839], [-4.514, 0.869, 10.839], [-10.534, -4.344, 10.839], [-9.029, -1.738, 10.839], [-9.029, -6.95, 10.839], [-7.524, -4.344, 10.839], [-6.019, -1.738, 10.839], [-16.553, -4.344, 10.839], [-4.514, -4.344, 10.839], [-3.01, -1.738, 10.839], [-10.534, 0.869, 10.839], [-13.543, -6.082, 10.789], [-12.038, -3.475, 10.789], [-10.534, -0.869, 10.789], [-10.534, -6.082, 10.789], [-9.029, -3.475, 10.789], [-7.524, -0.869, 10.789], [-7.524, -6.082, 10.789], [-6.019, -3.475, 10.789], [-4.514, -0.869, 10.789], [-15.048, -3.475, 10.789], [-13.543, -0.869, 10.789], [-1.505, -0.869, 10.789], [-9.029, 1.738, 10.789], [-15.048, -5.213, 9.233], [-13.543, -2.607, 9.233], [-12.038, -0.0, 9.233], [-12.038, -5.213, 9.233], [-10.533, -2.607, 9.233], [-9.028, -0.0, 9.233], [-9.028, -5.213, 9.233], [-7.524, -2.607, 9.233], [-6.019, -0.0, 9.233], [-6.019, -5.213, 9.233], [-4.514, -2.607, 9.233], [-3.009, -0.0, 9.233], [-10.533, 2.606, 9.233], [-13.543, -6.082, 7.6], [-12.038, -3.475, 7.6], [-10.534, -0.869, 7.6], [-10.534, -6.082, 7.6], [-9.029, -3.475, 7.6], [-7.524, -0.869, 7.6], [-7.524, -6.082, 7.6], [-6.019, -3.475, 7.6], [-4.514, -0.869, 7.6], [-15.048, -3.475, 7.6], [-13.543, -0.869, 7.6], [-1.505, -0.869, 7.6], [-9.029, 1.737, 7.6], [-15.048, -5.213, 6.978], [-13.543, -2.606, 6.978], [-12.038, -0.0, 6.978], [-12.038, -5.213, 6.978], [-10.534, -2.606, 6.978], [-9.029, -0.0, 6.978], [-9.029, -5.213, 6.978], [-7.524, -2.606, 6.978], [-6.019, -0.0, 6.978], [-6.019, -5.213, 6.978], [-4.514, -2.606, 6.978], [-3.01, -0.0, 6.978], [0.0, -0.0, 6.978], [-13.543, -6.082, 5.5], [-12.038, -3.475, 5.5], [-10.534, -0.869, 5.5], [-10.534, -6.082, 5.5], [-9.029, -3.475, 5.5], [-7.524, -0.869, 5.5], [-7.524, -6.082, 5.5], [-6.019, -3.475, 5.5], [-4.514, -0.869, 5.5], [-15.048, -3.475, 5.5], [-13.543, -0.869, 5.5], [-1.505, -0.869, 5.5], [-9.029, 1.737, 5.5], [-20.564, -1.091, 20.214], [-13.998, -4.083, 20.292], [-18.171, -4.352, 20.219], [-26.214, -5.072, 20.201], [-22.279, -4.677, 20.309], [-19.882, -8.139, 20.238], [-16.417, -0.664, 20.241], [-20.294, -3.412, 21.963], [-24.363, -3.749, 22.11], [-17.896, -6.758, 21.769], [-18.644, 0.341, 21.764], [-22.01, -7.06, 21.848], [-12.12, -2.651, 21.939], [-16.169, -3.047, 21.826], [-10.195, -1.288, 24.68], [-14.279, -1.661, 24.68], [-18.364, -2.033, 24.68], [-15.999, -5.384, 24.68], [-22.448, -2.405, 24.68], [-20.083, -5.756, 24.68], [-24.168, -6.129, 24.68], [-20.513, -1.04, 26.19], [-14.064, -4.019, 26.19], [-18.149, -4.391, 26.19], [-26.318, -5.136, 26.19], [-22.233, -4.764, 26.19], [-19.868, -8.115, 26.19], [-16.429, -0.668, 26.19], [-20.298, -3.398, 28.462], [-24.383, -3.771, 28.462], [-17.934, -6.749, 28.462], [-18.578, 0.325, 28.462], [-22.018, -7.122, 28.462], [-12.129, -2.654, 28.462], [-16.214, -3.026, 28.462], [-10.195, -1.288, 29.972], [-14.279, -1.661, 29.972], [-18.364, -2.033, 29.972], [-15.999, -5.384, 29.972], [-22.448, -2.405, 29.972], [-20.083, -5.756, 29.972], [-24.168, -6.129, 29.972]]}, "work_of_adhesion_is_capped": "The calculated work to part is larger than the metal's own work of cohesion, so the work of adhesion is the latter. The work to part is the interface's, and a margin of under about 0.1 J/m² doesn't settle which would break first.", "notes_on_the_results": {"warnings": ["To fit the cell, the film's area is reduced by over 5%. The metal's surface energy is that strained film's. The comparison with measurements used unstrained ones, so it doesn't test this one.", "The work to part, the contact angle and any cap on the work of adhesion are the strained film's too. A thick film or a drop would shed the strain, and its values would need a less strained cell."]}, "run_times": ["search of a film's placings with PET-MAD (198 atoms): 88 s on 16 vCPUs (AMD EPYC).", "r²SCAN+rVV10 relaxation of a slab, 5 runs (42 to 198 atoms): 57 to 1,181 s each on 16 vCPUs (AMD EPYC, Intel Xeon).", "r²SCAN+rVV10 relaxation of a metal's crystal and slab, 2 runs (8 atoms): 34 to 72 s each on 16 vCPUs (Intel Xeon)."]}